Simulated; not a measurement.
{"film": "amorphous Na₂Si₂O₅", "guest": "Re", "charge": "+2", "method": "Plane-wave PAW DFT in our DFT code, at Γ, in fixed periodic cells with one added atom of the guest. Many starts were proposed by a learned potential, and r²SCAN found every structure here, with a cutoff of 330 eV, coarse grids and a held total spin. Energies are single points at those structures, with a free spin and the program's search for lower electronic states, in r²SCAN, r²SCAN+rVV10 and PBEsol at 570 eV, and in HSE06 and DD-PBE0 at 510 eV. (The cutoffs are smooth, and the program's warnings quote their upper ends, 10% higher.) Another method may prefer another site, spin or path than r²SCAN's. DD-PBE0 is PBE0 with 1/ε∞ of exact exchange, here 0.44. A full shell with a wide gap was tested for a magnetic state only in r²SCAN. There is no spin–orbit coupling, and no thermal or zero-point term. A cell's highest filled and lowest empty Kohn–Sham levels are given where they lie at the guest, shifted for its images, which can put them outside the gap.", "cells": "The film is modelled by 6 periodic cells, with no surface, which were chosen from 8 for a low energy, a wide gap and few dangling bonds. First the learned potential PET-MAD-S 1.6 quenched them from the melt at a median rate of about 70 K/ps, with springs to keep hot anions from pairing. r²SCAN, in an earlier build of our DFT code, then aged each by keeping whichever of over 100 local disturbances lowered it, and r²SCAN+rVV10 relaxed it to zero stress. This record uses 2 of them.", "check_against_measurements": "This film and charge haven't been checked. In the method's main check, which it missed, singly charged ions' barriers in SiO₂ and As₂Se₃ were about a quarter too low. Six looser comparisons were from 56% too low to 31% too high, and four disputed or doubtful measurements were missed by factors of 2 to 9.", "known_errors": "Cells' barriers scatter by a median 21% of their mean. A missed chain leaves a barrier too high, and a missed site too low. Searched twice as hard from another seed, 11 barriers under 2.8 eV moved by a mean of 7% (37% at worst). Higher ones are usually too high: 11 moved by a mean of 12% (39% at worst), mostly downwards. The RPA, at r²SCAN's structures, differed from 113 full shells' barriers by a mean of 4%, and VASP's r²SCAN from 14 barriers by 1%. In cells four times as large, 9 barriers at charge +1 moved by a mean of 1.4%, and 3 other saddles weren't found again. Real films have rarer and deeper traps, and other defects, than a few small cells do.", "film_alone": {"atoms_in_a_cell": {"Na": 24, "O": 60, "Si": 24}, "density_g_per_cm3": 2.49, "r²SCAN_permittivity_at_Γ_as_a_median_of_three_cells": {"static": 5.92, "optical": 2.27}, "gap_at_Γ_eV": {"r²SCAN": 4.28, "r²SCAN+rVV10": 4.16, "PBEsol": 3.69, "HSE06": 5.36, "DD-PBE0": 8.0}}, "definitions": "A cell's barrier is the highest top on the lowest chain of hops found that takes the guest from its lowest site to a site at least 10 Å away, and counts from the lowest site. The search, in r²SCAN, pulled the guest from the low sites in many directions, ran elastic bands between some of them, converged the saddles that mattered, and relaxed to both sides of each. The other methods were run only at the first site and r²SCAN's one or two highest tops, so they can miss their own highest. It's that atom's own barrier, with no field and no other defect. The charge is the whole cell's, and the barrier has no correction for its images. The film's strain energy is that of its atoms as they stand, with the guest taken away, over the untouched film. Its lasting change compares the last site with the first, each emptied and relaxed. Two of the film's atoms count as bonded up to 0.33 Å over their covalent radii's sum, unless both are Si, Ge, B or P and they share two or more N, O or C neighbours. A bond is listed as broken or made only if their distance also changes by over 0.5 Å, and a metal's contacts with metals, Si or Ge aren't listed.", "this_charge's_mean_energy_over_the_stablest_at_mid-gap_eV": {"r²SCAN": 0.0, "HSE06": 0.0}, "mean_barrier_eV": {"r²SCAN": 4.12, "r²SCAN+rVV10": 4.11, "PBEsol": 4.1, "HSE06": 4.19, "DD-PBE0": 4.34}, "methods_spread_percent_of_r²SCAN's": 6, "methods_agree_on_the_cells'_order": true, "rates": {"about": "log₁₀ of the rate a second of such a move, from each method's mean barrier, with an assumed prefactor of 10¹³ a second, no field, and the film and the charge unchanged. An error of 0.2 eV is 1.5 powers of ten at 400 °C.", "100 °C": {"r²SCAN": -42.6, "r²SCAN+rVV10": -42.5, "PBEsol": -42.4, "HSE06": -43.6, "DD-PBE0": -45.6, "r²SCAN's_slowest_and_fastest_cells": [-45.4, -39.8]}, "400 °C": {"r²SCAN": -17.8, "r²SCAN+rVV10": -17.8, "PBEsol": -17.7, "HSE06": -18.4, "DD-PBE0": -19.5, "r²SCAN's_slowest_and_fastest_cells": [-19.3, -16.3]}}, "by_cell": {"cell 1": {"search": "14 paths that a learned potential proposed, 593 pulls (30 of them drawing together atoms of the film that had lost a bond) and 16 bands met 445 sites and 88 converged saddles, in 37,861 force calls, of which the last 8,102 gained little or nothing. It had gone on from a lower site that was found after it first ended.", "barrier_eV": {"r²SCAN": 3.91, "r²SCAN+rVV10": 3.93, "PBEsol": 3.85, "HSE06": 3.96, "DD-PBE0": 4.26}, "r²SCAN": {"lowest_site": {"film's_bonds_changed": {"broken": {"Na–O": 21, "Si–O": 1}, "made": {"Na–O": 22, "Si–O": 1}}, "neighbours_Å": "O 1.99, O 2.02, O 2.07, O 2.11, Na 3.10", "guest's_Bader_charge_e": 1.26, "cell's_moment_μB": 3.0, "guest's_Hirshfeld_moment_μB": 2.49, "highest_filled_level": {"over_the_film's_valence_edge_eV": 1.55, "share_on_the_guest": 0.69}, "film's_strain_energy_eV": 4.64, "atoms_within_3.6_Å_of_the_guest_xyz": "O -0.33 1.90 -0.46; O -2.02 -0.11 -0.04; O 2.01 0.50 -0.03; O -0.02 -2.07 0.40; Si -2.78 0.37 1.32; Na 0.50 0.64 2.99; Si 0.10 2.47 -1.91; Na 1.48 -2.48 -1.22; Si 2.52 1.91 -0.65; Na -2.16 -2.31 -0.69; O -1.95 0.53 2.66; O 1.73 2.18 -2.11; Si 0.05 -3.16 1.56; O -0.67 1.63 -3.13"}, "highest_top": {"distance_from_the_lowest_site_Å": 10.6, "film's_bonds_changed_since_then": {"broken": {"Na–O": 23, "Si–O": 1}, "made": {"Na–O": 17, "Si–O": 1}}, "neighbours_Å": "O 1.86, O 1.92", "guest's_Bader_charge_e": 1.12, "cell's_moment_μB": 3.0, "guest's_Hirshfeld_moment_μB": 2.6, "highest_filled_level": {"over_the_film's_valence_edge_eV": 0.7, "share_on_the_guest": 0.73}, "lowest_empty_level": {"over_the_film's_valence_edge_eV": 2.0, "share_on_the_guest": 0.63}, "film's_strain_energy_eV": 5.81, "atoms_within_3.6_Å_of_the_guest_xyz": "O -1.62 0.34 0.85; O 0.50 -1.12 -1.48; O 0.60 2.29 1.78; Na -1.27 2.72 0.52; Na 0.13 -3.03 -0.28; O -1.18 0.23 -2.80; Si -0.52 -1.27 -2.83; Si -2.53 -0.09 2.19"}, "hops": [{"top_eV": 2.13, "neighbours_at_the_top_Å": "O 1.97, O 1.97, O 2.16, O 2.59, Na 2.86", "next_site_eV": 1.07, "neighbours_there_Å": "O 1.99, O 2.05, O 2.10, O 2.13, Na 3.42", "guest_moves_Å": 1.6, "film's_largest_move_Å": 2.1, "lesser_sites_passed": 4}, {"top_eV": 2.36, "neighbours_at_the_top_Å": "O 1.95, O 2.03, O 2.19, O 2.20, Na 2.79", "next_site_eV": 0.96, "neighbours_there_Å": "O 2.03, O 2.04, O 2.10, O 2.10, Na 2.90", "guest_moves_Å": 0.1, "film's_largest_move_Å": 4.9, "lesser_sites_passed": 3}, {"top_eV": 3.62, "neighbours_at_the_top_Å": "O 1.90, O 1.92, Na 3.24", "next_site_eV": 1.98, "neighbours_there_Å": "O 1.98, O 2.03, O 2.10, O 2.27", "guest_moves_Å": 6.6, "film's_largest_move_Å": 3.0, "lesser_sites_passed": 10}, {"top_eV": 3.52, "top_is": "the highest point of a pull or a band, as no saddle converged", "neighbours_at_the_top_Å": "O 1.96, O 2.00, O 2.17, O 2.18", "next_site_eV": 2.15, "neighbours_there_Å": "O 1.96, O 1.99, O 2.10, O 2.14", "guest_moves_Å": 2.2, "film's_largest_move_Å": 2.1, "lesser_sites_passed": 2}, {"top_eV": 3.66, "top_is": "the highest point of a pull or a band, as no saddle converged", "neighbours_at_the_top_Å": "O 1.88, O 1.91, O 2.29, Si 2.39, O 2.68", "next_site_eV": 1.88, "neighbours_there_Å": "O 1.94, O 2.02, O 2.08, O 2.16", "guest_moves_Å": 1.7, "film's_largest_move_Å": 1.6, "lesser_sites_passed": 7}, {"top_eV": 3.91, "neighbours_at_the_top_Å": "O 1.86, O 1.92", "next_site_eV": 2.55, "neighbours_there_Å": "O 1.93, O 1.98, O 2.16", "guest_moves_Å": 3.1, "film's_largest_move_Å": 4.0, "lesser_sites_passed": 6}], "film's_bonds_changed_at_the_end": {"broken": {"Na–O": 27, "Si–O": 1}, "made": {"Na–O": 24, "Si–O": 1}}, "lasting_change_in_the_film_eV": -0.63}}, "cell 2": {"search": "553 pulls (20 of them drawing together atoms of the film that had lost a bond) and 17 bands met 423 sites and 34 converged saddles, in 33,674 force calls, of which the last 7,745 gained little or nothing. It had gone on from a lower site that was found after it first ended.", "barrier_eV": {"r²SCAN": 4.32, "r²SCAN+rVV10": 4.3, "PBEsol": 4.35, "HSE06": 4.43, "DD-PBE0": 4.42}, "r²SCAN": {"lowest_site": {"film's_bonds_changed": {"broken": {"Na–O": 28, "Si–O": 1}, "made": {"Na–O": 27, "Si–O": 1}}, "neighbours_Å": "O 2.01, O 2.02, O 2.03, O 2.04, Na 3.32", "guest's_Bader_charge_e": 1.25, "cell's_moment_μB": 3.0, "guest's_Hirshfeld_moment_μB": 2.45, "highest_filled_level": {"over_the_film's_valence_edge_eV": 1.23, "share_on_the_guest": 0.63}, "film's_strain_energy_eV": 5.05, "atoms_within_3.6_Å_of_the_guest_xyz": "O -1.69 0.62 -0.90; O -0.24 -1.77 -0.93; O 0.47 1.83 0.73; O 1.52 -0.76 1.13; Si 1.58 2.67 -0.09; Na -1.43 -2.67 0.79; Si 1.39 -1.56 2.51; Na -2.33 0.39 2.34; Si -0.41 -2.24 -2.48; Na 2.15 -2.51 -0.67; O 1.18 2.78 -1.71; Na -0.98 1.92 -2.80; Si -3.23 0.71 -1.27"}, "highest_top": {"distance_from_the_lowest_site_Å": 4.1, "film's_bonds_changed_since_then": {"broken": {"Na–O": 30, "Si–O": 1}, "made": {"Na–O": 28, "Si–O": 1}}, "neighbours_Å": "O 1.95, O 2.00, O 2.18, Na 3.10", "guest's_Bader_charge_e": 1.18, "cell's_moment_μB": 3.0, "guest's_Hirshfeld_moment_μB": 2.55, "highest_filled_level": {"over_the_film's_valence_edge_eV": 0.25, "share_on_the_guest": 0.74}, "lowest_empty_level": {"over_the_film's_valence_edge_eV": 1.69, "share_on_the_guest": 0.61}, "film's_strain_energy_eV": 4.15, "atoms_within_3.6_Å_of_the_guest_xyz": "O 0.73 1.80 -0.10; O -1.67 0.20 -1.08; O 2.03 -0.07 0.81; Si 2.04 1.60 0.89; O 0.67 -1.26 2.60; Na -1.70 2.13 1.48; Si -3.07 -0.77 -0.76; O -3.05 -0.92 0.85; Si 2.19 -1.13 2.21; Na 2.14 1.52 -2.03; Na 2.41 -2.10 -0.95; Si -2.78 1.62 -1.55"}, "hops": [{"top_eV": 3.61, "neighbours_at_the_top_Å": "O 1.92, O 2.03, O 2.13, Na 3.15", "next_site_eV": 2.1, "neighbours_there_Å": "O 1.95, O 2.03, O 2.10, O 2.24, Na 3.07", "guest_moves_Å": 3.6, "film's_largest_move_Å": 3.3, "lesser_sites_passed": 5}, {"top_eV": 4.32, "neighbours_at_the_top_Å": "O 1.95, O 2.00, O 2.18, Na 3.10", "next_site_eV": 1.25, "neighbours_there_Å": "O 1.97, O 2.07, O 2.08, O 2.09, Si 2.64, Na 3.54", "guest_moves_Å": 2.9, "film's_largest_move_Å": 2.6, "lesser_sites_passed": 5}, {"top_eV": 2.85, "neighbours_at_the_top_Å": "O 1.95, O 2.02, O 2.04, O 2.60, Si 2.65, Na 3.72", "next_site_eV": 1.76, "neighbours_there_Å": "O 2.02, O 2.04, O 2.09, O 2.13, Na 2.78, Na 3.72", "guest_moves_Å": 1.1, "film's_largest_move_Å": 1.4, "lesser_sites_passed": 1}, {"top_eV": 3.55, "top_is": "the highest point of a pull or a band, as no saddle converged", "neighbours_at_the_top_Å": "O 1.94, O 1.98, O 2.41, Na 2.68, O 2.76, Na 3.08", "next_site_eV": 1.45, "neighbours_there_Å": "O 2.01, O 2.01, O 2.08, O 2.10, Na 2.83, Na 3.04", "guest_moves_Å": 2.6, "film's_largest_move_Å": 1.7, "lesser_sites_passed": 1}, {"top_eV": 3.67, "neighbours_at_the_top_Å": "O 1.94, O 1.97, O 2.37, O 2.42, Na 3.04", "next_site_eV": 1.85, "neighbours_there_Å": "O 2.01, O 2.04, O 2.09, O 2.12, Na 2.83", "guest_moves_Å": 1.5, "film's_largest_move_Å": 3.3, "lesser_sites_passed": 4}, {"top_eV": 3.84, "neighbours_at_the_top_Å": "O 1.93, O 1.95, O 2.04, O 2.43, Si 2.44", "next_site_eV": 3.34, "neighbours_there_Å": "O 1.99, O 1.99, O 2.01, O 2.36, O 2.38, Si 2.46", "guest_moves_Å": 3.3, "film's_largest_move_Å": 1.8, "lesser_sites_passed": 1}], "film's_bonds_changed_at_the_end": {"broken": {"Na–O": 36, "Si–O": 3}, "made": {"Na–O": 34, "Si–O": 2}}, "lasting_change_in_the_film_eV": -0.24}}}, "run_times": ["further relaxations at one charge, in r²SCAN at the searches' cutoff, in our DFT code, 2 runs (109 atoms): 178 to 193 s each on one H100.", "a stretch of the search for hops, in r²SCAN at the searches' cutoff, in our DFT code, 8 runs (109 atoms): 638 to 4,079 s each on one H100.", "searches for saddles and their ends with a learned potential, and not DFT, 8 runs (109 atoms): 338 to 771 s each on one shared H100.", "saddles from proposed paths, in r²SCAN at the searches' cutoff, in our DFT code, 2 runs (109 atoms): 245 to 339 s each on one H100.", "bands that could complete a lower chain, in r²SCAN at the searches' cutoff, in our DFT code, 2 runs (109 atoms): 29 to 33 s each on one H100.", "relaxations of the film with the guest taken out, in r²SCAN at the searches' cutoff, in our DFT code, 4 runs (108 atoms): 244 to 619 s each on 4 vCPUs (AMD EPYC 9755).", "single points in r²SCAN, with the search for lower states, in our DFT code, 10 runs (108 to 109 atoms): 95 to 777 s each on 8 vCPUs (AMD EPYC 9755).", "single points in r²SCAN, then r²SCAN+rVV10, then PBEsol, with the search for lower states, in our DFT code, 4 runs (109 atoms): 154 to 365 s each on 8 vCPUs (AMD EPYC 9755).", "single points in HSE06, then DD-PBE0, with the search for lower states, in our DFT code, 4 runs (109 atoms): 31 to 48 s each on one H100."]}